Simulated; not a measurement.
{"formula": "IrBrF2", "space_group": "C2/m", "property": "orbital make-up of the electronic states", "method": {"name": "r²SCAN+rVV10, with Löwdin's projections of the states", "program": "our DFT code", "known_error": "In our tests on 61 crystals, our DFT code and VASP agreed within 0.05 eV on a centre and 1 point on a share nine times in ten, but another choice of orbitals often changes a share by 10 to 60% of itself, and typically moves a centre by 0.1 eV, or by 0.3 for an early metal's d and 0.7 for a metal's p."}, "notes": ["Our DFT code projects the states on free atoms' orbitals, made orthogonal by Löwdin's method, and our own script averages over energy, so counts and shares are approximate.", "A shell's centre is the mean energy of the middle 80% of its filled states, over all its element's atoms, and its marks are the means around their 10% and 90% points. Its count includes its share of the bonds, so a formally empty shell has one too.", "What a shell has below the lowest energy that is counted, as in the 2s bands of N, O and F, is left out, so its count can be short.", "Energies are from the valence-band top, and states are counted down to −12 eV. A shell may have gaps between its marks, so its centre is a mean and needn't be a level. Weight in a distant band can pull a mark far out, and the centre too.", "The shares of the highest filled and the lowest empty state are means over any states that are degenerate with them. Those within 0.3 eV can differ, since a flatter band nearby can outweigh that state.", "The rest of the states lies in shells that aren't named, such as most elements' outer s, or in no orbital, as between the atoms. Most metals' empty p shells aren't projected on, so their neighbours' counts and shares take in part of that weight.", "These states are calculated without spin–orbit coupling, which would split Br 4p and Ir 5d.", "The remaining notes are on the crystal's structure and ground state.", "In our tests on compounds of Rh, Ir, Pd, Pt or Au with oxygen or a halogen, the gap in r²SCAN+rVV10 was typically 30 to 50% narrower than HSE06's, which may itself be too wide."], "values": {"filled_shells": {"Ir 5d": {"electrons_per_atom": 7.2, "centre_eV": -2.39, "lower_mark_eV": -7.0, "upper_mark_eV": -0.4}, "Br 4p": {"electrons_per_atom": 5.0, "centre_eV": -3.75, "lower_mark_eV": -6.1, "upper_mark_eV": -1.0}, "F 2p": {"electrons_per_atom": 5.5, "centre_eV": -5.88, "lower_mark_eV": -7.5, "upper_mark_eV": -3.2}}, "shares_within_0.3_eV_of_the_valence_band_top_percent": {"Ir 5d": 58, "Br 4p": 34, "F 2p": 7, "the rest": 1}, "shares_within_0.3_eV_of_the_conduction_band_bottom_percent": {"Ir 5d": 62, "Br 4p": 20, "F 2p": 11, "the rest": 7}, "shares_of_the_highest_filled_state_percent": {"Ir 5d": 51, "Br 4p": 36, "F 2p": 13}, "shares_of_the_lowest_empty_state_percent": {"Ir 5d": 62, "Br 4p": 21, "F 2p": 10, "the rest": 7}}, "structure": {"cell": {"a": 5.404, "b": 10.463, "c": 4.961, "beta": 99.02}, "sites": [["Ir", "4g", 0, 0.1712, 0], ["Br", "4i", 0.2249, 0, 0.2615], ["F", "8j", 0.2112, 0.315, 0.2147]], "relaxed_in": "r²SCAN+rVV10", "starting_structure": "a calculated one, made by putting other elements into a structure from the Materials Project or the Crystallography Open Database and relaxing it with the learned potential PET-OMat"}, "ground_state": {"method": "r²SCAN+rVV10", "program": "our DFT code", "energy_above_hull_meV_per_atom": 57, "magnetic_order": "none"}, "run_times": {"this_property": ["Our DFT code, r²SCAN+rVV10 single point with density of states (8 atoms, 180 k-points, 12×12×12 k-mesh for the density of states): 18 s on 16 vCPUs (Intel Xeon)."]}}